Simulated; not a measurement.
{"material": "amorphous SiO₂/largely crystalline HfO₂ with an oxide layer of 75% Mg and 25% Pr", "family": "dipole layers between amorphous silica and largely crystalline hafnia", "design": {"dopant": "Mg", "codopant": "Pr", "share": 25}, "added_cations_1e14_per_cm2": {"Mg": 5.44, "Pr": 1.81}, "method": "Learned potentials made this structure. NEP89 quenched the two films, and PET-MAD relaxed them, and then, with every mass set to 25 u, melted the middle of the stack at 5000 K, held it at 3200 K for 4.5 ps, cooled it to 1400 K in 9 ps and then to 100 K, and relaxed it. r²SCAN in our DFT code at 500 eV (PAW, Γ point, dipole correction) then relaxed it for up to 12 steps, towards 0.12 eV/Å. Atoms tagged 0 stayed where the potentials put them, and those tagged 2 moved as one body. The undoped stacks' and crystalline oxides' values were calculated beforehand in our DFT code, with the same PAW files. A threshold shift is the vacuum step of a blank, which is the same stack with a layer of HfO₂, less this stack's. The learned potential is poor for open 4f shells, so it melted La in place of Pr, and only the DFT relaxation tells the two apart. There Pr is trivalent, with its 4f electrons held in the core, so their levels are left out of the gap.", "check_against_measurements": "This method missed its check: for six elements, differences between mean shifts were 0.32 V off, where 0.25 was allowed and predicting no change gives 0.44. That supports a large change's direction, and not its size. The other quantities are unchecked. No measured shift was compared for Pr.", "limits": "There is no silicon channel, gate metal or fixed charge, and the layer was put at the interface by hand. The potentials have no explicit long-range electrostatics. PET-MAD's energies favour large dipoles more than r²SCAN's do, so it probably exaggerates differences between layers. The slab's free faces can set its gap. The melt's height is fixed by an assumed volume for each oxide, which the added thickness mostly repeats.", "note": "This is one small glass. Its step scatters from glass to glass by 0.6 to 1.2 V, depending on the layer, so only the mean of many is a prediction. A state's shares are as our DFT code divides it among the atoms, and another division would give other shares.", "caution": "Some of these results are doubtful; see the notes after them.", "zero_of_the_shifts": "The blank only adds HfO₂ to HfO₂, which should shift nothing, yet its vacuum step lies 0.26 ± 0.05 V from that of the stack with no layer, for an unknown cause. So the zero of these shifts is unsure by about that much, and those from the blank were mostly more negative than the measured ones.", "threshold_shift_of_all_cells_V": {"mean": -0.412, "standard_error": 0.072, "cells": 128, "mean_from_the_stack_with_no_layer": -0.147}, "r2SCAN": {"vacuum_step_hafnia_less_silica_eV": -1.841, "slab_gap_eV": 3.654, "highest_filled_state_shares": {"O": 0.94, "Si": 0.03, "Hf": 0.0, "Mg": 0.02, "Pr": 0.0}, "lowest_empty_state_shares": {"O": 0.42, "Si": 0.0, "Hf": 0.56, "Mg": 0.01, "Pr": 0.01}, "threshold_shift_V": 0.249, "largest_force_left_eV_per_angstrom": 0.097, "dopants": {"Mg": {"effective_coordination_number": 4.0, "oxygen_bond_angstrom": 2.018, "share_of_its_oxygens_on_Si": 0.65, "share_of_its_oxygens_on_Hf": 0.43}, "Pr": {"effective_coordination_number": 5.31, "oxygen_bond_angstrom": 2.382, "share_of_its_oxygens_on_Si": 0.7, "share_of_its_oxygens_on_Hf": 0.4}}, "Si_O_Si_bridges": 39, "oxygens_on_one_Si": 18, "O_O_bonds": 0}, "structure_from_the_learned_potentials": {"cell_angstrom": [10.5, 10.5, 28.0], "elements": "O O O Si O O Si O O Si Si Si O O Si Si O Si O Si O Si Si Si O O Si O Si O O O Si Si O O Si O O Si O O Si O O O O O O O O O O Si O Si Si O O Si O O O O O O O O Si O O O O O O O Hf Hf Hf Hf Hf Hf O Hf O Hf O O O O Hf O Hf O O O Hf O O Hf O O O O O O Hf Hf O O O O Hf Hf O O O O O O O O O O Hf O O O O O Hf Hf Hf Hf O Hf O Hf O O O O O Hf O Mg O O Mg Mg Mg Mg O Pr O O O Mg O Pr O", "tags": "10010000100000111011110111110010001010000100001011110011000110000111010121122221211111121222112222112211111121212121211121222121221122221212122111111111111111111", "positions_angstrom": [[9.512, 10.272, 13.057], [1.394, 6.51, 7.264], [8.62, 4.161, 5.006], [0.473, 6.669, 11.005], [8.257, 10.079, 8.546], [5.277, 7.773, 5.478], [3.845, 8.242, 6.046], [9.301, 0.424, 6.444], [5.137, 8.465, 9.857], [4.896, 7.31, 8.757], [1.675, 0.043, 8.632], [8.517, 4.153, 8.134], [9.757, 8.275, 7.178], [2.667, 0.768, 7.595], [8.534, 10.211, 10.155], [7.191, 2.268, 10.889], [6.299, 1.654, 12.075], [6.628, 7.547, 6.332], [4.3, 6.048, 9.668], [2.849, 1.8, 10.746], [4.008, 2.197, 9.699], [7.946, 6.313, 14.822], [4.367, 3.67, 6.049], [9.552, 1.14, 14.061], [0.079, 2.35, 13.663], [10.182, 5.237, 11.436], [8.488, 5.098, 11.097], [10.067, 9.795, 10.552], [2.022, 5.938, 5.881], [6.277, 7.185, 7.899], [9.238, 6.5, 15.798], [3.202, 4.806, 5.914], [3.911, 0.792, 6.584], [8.727, 9.536, 7.095], [6.481, 2.605, 9.462], [3.847, 7.892, 7.65], [0.042, 9.386, 12.082], [3.892, 2.138, 5.626], [4.679, 3.568, 7.638], [0.535, 7.675, 7.984], [0.061, 2.708, 6.175], [8.422, 1.272, 10.596], [7.195, 4.681, 5.677], [7.486, 8.92, 6.264], [1.434, 8.998, 8.228], [0.747, 5.16, 5.164], [8.122, 4.991, 13.984], [3.81, 9.864, 5.803], [0.154, 7.057, 9.459], [7.496, 9.445, 11.145], [7.301, 7.668, 14.073], [1.703, 2.842, 10.952], [7.202, 4.192, 7.214], [10.064, 4.243, 5.826], [7.624, 6.331, 11.464], [3.749, 6.139, 11.232], [5.148, 2.332, 8.567], [7.341, 6.294, 5.615], [0.371, 0.977, 8.431], [3.956, 4.696, 13.805], [2.327, 0.296, 10.089], [2.702, 7.331, 5.292], [9.688, 4.899, 7.277], [8.979, 2.593, 8.251], [5.714, 4.137, 5.199], [1.556, 9.609, 12.487], [2.116, 6.546, 11.189], [8.419, 4.905, 9.502], [9.943, 1.676, 7.299], [3.864, 4.812, 12.135], [5.21, 1.019, 7.58], [3.533, 1.23, 12.115], [9.982, 0.773, 22.994], [7.853, 6.529, 18.319], [6.494, 4.166, 19.352], [1.232, 3.166, 20.978], [2.985, 4.583, 21.459], [1.232, 1.921, 22.566], [8.238, 7.165, 22.569], [9.749, 5.578, 17.499], [6.484, 4.584, 21.458], [8.224, 2.887, 18.878], [3.095, 9.654, 19.219], [8.44, 8.289, 18.887], [1.136, 4.756, 17.395], [2.736, 0.654, 17.304], [10.268, 7.24, 18.535], [8.244, 8.415, 20.986], [8.212, 4.177, 17.288], [1.234, 5.694, 21.179], [9.985, 9.829, 21.472], [1.236, 8.415, 20.986], [1.193, 3.228, 18.802], [2.737, 7.345, 18.123], [9.988, 8.462, 22.948], [2.984, 8.464, 22.942], [8.234, 1.918, 22.564], [2.982, 3.216, 22.934], [5.195, 8.791, 16.72], [5.439, 7.796, 14.831], [9.983, 3.214, 22.939], [4.733, 0.445, 21.175], [9.999, 9.66, 19.343], [7.971, 1.538, 14.039], [6.45, 9.317, 19.207], [5.051, 6.419, 18.451], [4.58, 8.267, 18.637], [6.398, 5.251, 17.58], [4.736, 5.698, 21.171], [4.605, 7.262, 12.05], [6.481, 3.215, 22.93], [2.972, 4.319, 19.376], [2.982, 9.832, 21.468], [6.586, 0.252, 17.708], [2.989, 6.021, 22.987], [4.728, 4.034, 17.325], [8.236, 0.442, 21.18], [10.007, 1.864, 18.969], [8.082, 1.513, 17.29], [2.882, 1.877, 18.909], [2.983, 0.775, 22.99], [8.307, 9.527, 17.333], [1.231, 0.443, 21.181], [4.731, 3.171, 20.975], [6.483, 9.832, 21.467], [6.466, 1.632, 19.184], [6.485, 6.021, 22.986], [10.079, 0.642, 15.487], [8.239, 3.166, 20.978], [8.236, 5.694, 21.175], [9.91, 0.482, 17.451], [4.704, 2.793, 18.889], [4.732, 1.921, 22.56], [4.737, 7.168, 22.565], [9.984, 6.019, 22.991], [9.985, 4.581, 21.463], [4.804, 1.094, 17.28], [1.235, 7.166, 22.57], [1.163, 2.004, 17.093], [6.486, 8.463, 22.939], [1.191, 9.809, 17.346], [4.735, 8.42, 20.983], [6.481, 0.775, 22.988], [1.309, 8.498, 18.86], [10.355, 7.746, 12.044], [7.211, 3.402, 13.544], [6.56, 6.233, 15.812], [5.369, 9.569, 13.692], [6.477, 7.781, 11.241], [7.282, 10.456, 12.842], [3.176, 5.457, 17.813], [0.98, 3.648, 12.477], [4.161, 6.184, 14.527], [4.62, 1.451, 14.094], [7.886, 3.62, 11.606], [2.833, 1.038, 15.361], [9.899, 4.374, 19.323], [1.448, 2.432, 15.136], [2.541, 3.871, 14.116], [3.623, 9.38, 11.668], [5.247, 3.712, 14.079]]}, "structure_after_r2SCAN": {"cell_angstrom": [10.5, 10.5, 28.0], "elements": "O O O Si O O Si O O Si Si Si O O Si Si O Si O Si O Si Si Si O O Si O Si O O O Si Si O O Si O O Si O O Si O O O O O O O O O O Si O Si Si O O Si O O O O O O O O Si O O O O O O O Hf Hf Hf Hf Hf Hf O Hf O Hf O O O O Hf O Hf O O O Hf O O Hf O O O O O O Hf Hf O O O O Hf Hf O O O O O O O O O O Hf O O O O O Hf Hf Hf Hf O Hf O Hf O O O O O Hf O Mg O O Mg Mg Mg Mg O Pr O O O Mg O Pr O", "tags": "10010000100000111011110111110010001010000100001011110011000110000111010121122221211111121222112222112211111121212121211121222121221122221212122111111111111111111", "positions_angstrom": [[9.408, 10.183, 12.896], [1.394, 6.51, 7.264], [8.62, 4.161, 5.006], [0.456, 6.622, 10.983], [8.257, 10.079, 8.546], [5.277, 7.773, 5.478], [3.845, 8.242, 6.046], [9.301, 0.424, 6.444], [5.083, 8.443, 9.902], [4.896, 7.31, 8.757], [1.675, 0.043, 8.632], [8.517, 4.153, 8.134], [9.757, 8.275, 7.178], [2.667, 0.768, 7.595], [8.555, 10.164, 10.13], [7.195, 2.192, 10.819], [6.266, 1.568, 11.968], [6.628, 7.547, 6.332], [4.312, 6.065, 9.711], [2.858, 1.797, 10.732], [4.04, 2.187, 9.716], [7.947, 6.286, 14.453], [4.367, 3.67, 6.049], [9.465, 1.062, 13.847], [-0.04, 2.277, 13.423], [10.178, 5.188, 11.419], [8.46, 5.041, 11.109], [10.086, 9.708, 10.472], [2.022, 5.938, 5.881], [6.277, 7.185, 7.899], [9.211, 6.424, 15.467], [3.202, 4.806, 5.914], [3.911, 0.792, 6.584], [8.727, 9.536, 7.095], [6.512, 2.578, 9.402], [3.847, 7.892, 7.65], [0.009, 9.299, 12.01], [3.892, 2.138, 5.626], [4.679, 3.568, 7.638], [0.535, 7.675, 7.984], [0.061, 2.708, 6.175], [8.453, 1.218, 10.58], [7.195, 4.681, 5.677], [7.486, 8.92, 6.264], [1.434, 8.998, 8.228], [0.747, 5.16, 5.164], [8.182, 4.97, 13.601], [3.81, 9.864, 5.803], [0.16, 7.029, 9.447], [7.497, 9.383, 11.062], [7.25, 7.638, 13.745], [1.728, 2.865, 10.869], [7.202, 4.192, 7.214], [10.064, 4.243, 5.826], [7.539, 6.264, 11.359], [3.727, 6.134, 11.258], [5.148, 2.332, 8.567], [7.341, 6.294, 5.615], [0.371, 0.977, 8.431], [3.909, 4.521, 13.726], [2.331, 0.294, 10.085], [2.702, 7.331, 5.292], [9.688, 4.899, 7.277], [8.979, 2.593, 8.251], [5.714, 4.137, 5.199], [1.504, 9.538, 12.454], [2.104, 6.55, 11.202], [8.459, 4.889, 9.504], [9.943, 1.676, 7.299], [3.838, 4.767, 12.082], [5.21, 1.019, 7.58], [3.503, 1.208, 12.103], [9.946, 0.468, 22.548], [7.812, 6.212, 17.906], [6.46, 3.889, 18.884], [1.197, 2.861, 20.532], [2.949, 4.278, 21.014], [1.197, 1.616, 22.12], [8.202, 6.86, 22.123], [9.708, 5.301, 17.063], [6.449, 4.28, 21.013], [8.182, 2.614, 18.429], [3.052, 9.36, 18.791], [8.4, 7.977, 18.447], [1.077, 4.468, 16.94], [2.728, 0.328, 16.94], [10.227, 6.929, 18.147], [8.208, 8.11, 20.541], [8.174, 3.894, 16.802], [1.198, 5.389, 20.733], [9.949, 9.525, 21.026], [1.2, 8.11, 20.54], [1.184, 2.961, 18.373], [2.708, 7.04, 17.713], [9.952, 8.157, 22.503], [2.948, 8.159, 22.496], [8.198, 1.614, 22.118], [2.946, 2.911, 22.488], [5.126, 8.59, 16.363], [5.334, 7.61, 14.457], [9.947, 2.91, 22.494], [4.697, 0.14, 20.729], [9.959, 9.357, 18.914], [7.891, 1.45, 13.941], [6.416, 9.016, 18.794], [5.029, 6.13, 17.99], [4.542, 7.958, 18.248], [6.358, 4.978, 17.099], [4.7, 5.393, 20.725], [4.575, 7.23, 12.196], [6.446, 2.91, 22.484], [2.947, 4.057, 18.905], [2.946, 9.527, 21.022], [6.54, -0.052, 17.3], [2.953, 5.716, 22.542], [4.706, 3.742, 16.852], [8.2, 0.137, 20.734], [9.971, 1.592, 18.574], [8.049, 1.209, 16.91], [2.905, 1.58, 18.53], [2.948, 0.47, 22.544], [8.267, 9.232, 16.912], [1.196, 0.138, 20.735], [4.695, 2.867, 20.53], [6.448, 9.528, 21.022], [6.414, 1.334, 18.772], [6.45, 5.717, 22.541], [10.128, 0.512, 15.186], [8.204, 2.861, 20.532], [8.2, 5.39, 20.73], [9.882, 0.187, 17.109], [4.687, 2.522, 18.441], [4.696, 1.616, 22.114], [4.701, 6.863, 22.12], [9.949, 5.715, 22.546], [9.95, 4.276, 21.018], [4.811, 0.878, 16.786], [1.2, 6.862, 22.124], [1.195, 1.699, 16.762], [6.451, 8.159, 22.494], [1.154, 9.505, 16.936], [4.699, 8.115, 20.538], [6.446, 0.47, 22.542], [1.273, 8.178, 18.418], [10.294, 7.67, 12.024], [7.208, 3.332, 13.428], [6.544, 6.096, 15.394], [5.343, 9.538, 13.497], [6.476, 7.765, 11.261], [7.206, 10.359, 12.732], [3.147, 5.172, 17.268], [0.879, 3.621, 12.342], [4.01, 5.959, 14.537], [4.688, 1.371, 14.054], [7.878, 3.533, 11.527], [2.78, 0.685, 15.008], [9.851, 4.091, 18.873], [1.414, 2.082, 14.8], [2.555, 3.616, 13.998], [3.587, 9.396, 11.636], [5.275, 3.632, 13.948]]}, "notes_on_the_results": {"known_limit": "Where our DFT code holds a lanthanide's 4f shell in the core, it uses pslibrary's PAW files with an added f projector. That projector was set by agreement with VASP, so a repeat in VASP isn't wholly independent. "}, "run_times": ["melt and quench of 2 cells with the learned potential PET-MAD, 64 runs (161 atoms): 2,188 to 4,863 s each on 4 vCPUs (AMD EPYC, Intel Xeon).", "r²SCAN relaxation in our DFT code, 128 runs (161 atoms): 121 to 919 s each on 16 vCPUs (AMD EPYC, Intel Xeon).", "HSE06 single point in our DFT code, 4 runs (161 atoms): 596 to 662 s each on 16 vCPUs (AMD EPYC)."]}